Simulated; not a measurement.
{"formula": "Li2RuBr6", "space_group": "P-31m", "property": "electric field gradients and quadrupole couplings", "method": {"name": "r²SCAN+rVV10", "program": "dft", "known_error": "In our tests on 74 crystals, none a known magnet or with a U, 83 quadrupole couplings lay typically 10% from the measured ones, but small ones can be far off, and in four salts with nearly degenerate d orbitals Fe's Mössbauer splittings were mostly 1.6 to 3 times too large."}, "notes": ["The gradients are for atoms at rest. Vzz is the tensor's principal value of largest size. A coupling is the size of eQVzz/h, for the isotope's tabulated quadrupole moment Q (Stone, IAEA, INDC(NDS)-0833, 2021).", "The gradients are those of the magnetic state, whose order, uneven filling of the orbitals or slight distortion can give a site a gradient or an asymmetry that the structure's symmetry forbids. Where it makes a site's atoms differ, the largest is given. An NQR line leaves out the hyperfine field of that order, which would split it.", "The remaining notes are on the crystal's structure and ground state.", "Without a U, the gap in r²SCAN+rVV10 of a compound with moments on an open d shell can be several times too narrow.", "r²SCAN+rVV10 can choose the wrong magnetic order, or give one to a crystal that really has none."], "caution": "The crystal's structure or ground state is in some doubt; see the notes after the results.", "values": {"sites": {"Li": {"Vzz_1e21_V_per_m2": 0.0}, "Ru": {"Vzz_1e21_V_per_m2": 20.0, "asymmetry": 0.02, "isotope": "101Ru", "quadrupole_coupling_size_MHz": 223, "highest_NQR_line_MHz": 66.8}, "Br": {"Vzz_1e21_V_per_m2": 35.4, "asymmetry": 0.26, "Vzz_axis": "towards a neighbouring Ru", "isotope": "79Br", "quadrupole_coupling_size_MHz": 265, "highest_NQR_line_MHz": 134}}}, "structure": {"cell": {"a": 6.502, "c": 6.132}, "sites": [["Li", "2c", "1/3", "2/3", 0], ["Ru", "1a", 0, 0, 0], ["Br", "6k", 0.3124, 0, 0.237]], "relaxed_in": "r²SCAN+rVV10", "starting_structure": "a calculated one, made by putting other elements into a structure from the Materials Project or the Crystallography Open Database and relaxing it with the learned potential PET-OMat"}, "ground_state": {"method": "r²SCAN+rVV10", "program": "dft", "energy_above_hull_meV_per_atom": 0, "magnetic_order": "antiferromagnetic"}, "notes_on_the_results": {"notes": ["By Löwdin's projections, Br's p orbital along the axis of Vzz holds 1.59 electrons, and the two across it 1.91 each on average. These counts move charge from anions to cations, so they compare only between sites with like neighbours, and to about 0.03 electron. In our tests such counts followed large changes of a gradient, but not always those of about 10%.", "At Li, Vzz is under 0.005 in size, and is counted as zero.", "The remaining notes are on the crystal's structure and ground state.", "In its magnetic order, a distortion strains the crystal by up to 0.5% and shifts atoms by up to 0.01 Å, which is averaged out in the structure that is given.", "The ground state leaves out spin–orbit coupling, which is strong on Ru, and can change or remove the moments, and with them the order and any gap."]}, "run_times": {"this_property": ["r²SCAN+rVV10 single point with electric field gradients (18 atoms, 96 k-points, spin-polarised): 63 s on 16 vCPUs (Intel Xeon).", "r²SCAN+rVV10 single point (18 atoms, 96 k-points, spin-polarised): 88 s on 16 vCPUs (Intel Xeon).", "Together these used 40 vCPU-minutes."]}}